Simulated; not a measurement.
{"material": "amorphous SiO₂/largely crystalline HfO₂ with an oxide layer of 50% La and 50% Zr", "family": "dipole layers between amorphous silica and largely crystalline hafnia", "design": {"dopant": "Zr", "codopant": "La", "share": 50}, "added_cations_1e14_per_cm2": {"La": 3.63, "Zr": 3.63}, "method": "Learned potentials made this structure. NEP89 quenched the two films, and PET-MAD relaxed them, and then, with every mass set to 25 u, melted the middle of the stack at 5000 K, held it at 3200 K for 4.5 ps, cooled it to 1400 K in 9 ps and then to 100 K, and relaxed it. r²SCAN at 500 eV (PAW, Γ point, dipole correction) then relaxed it for up to 12 steps, towards 0.12 eV/Å. Atoms tagged 0 stayed where the potentials put them, and those tagged 2 moved as one body. The undoped stacks' and crystalline oxides' values were calculated beforehand in the DFT code, with the same PAW files. A threshold shift is the vacuum step of a blank, which is the same stack with a layer of HfO₂, less this stack's.", "check_against_measurements": "This method missed its check: for six elements, differences between mean shifts were 0.32 V off, where 0.25 was allowed and predicting no change gives 0.44. That supports a large change's direction, and not its size. The other quantities are unchecked. No measured shift was compared for Zr.", "limits": "There is no silicon channel, gate metal or fixed charge, and the layer was put at the interface by hand. The potentials have no explicit long-range electrostatics. PET-MAD's energies favour large dipoles more than r²SCAN's do, so it probably exaggerates differences between layers. The slab's free faces can set its gap. The melt's height is fixed by an assumed volume for each oxide, which the added thickness mostly repeats.", "note": "This is one small glass. Its step scatters from glass to glass by 0.6 to 1.2 V, depending on the layer, so only the mean of many is a prediction. A state's shares are as the DFT code divides it among the atoms, and another division would give other shares.", "zero_of_the_shifts": "The blank only adds HfO₂ to HfO₂, which should shift nothing, yet its vacuum step lies 0.26 ± 0.05 V from that of the stack with no layer, for an unknown cause. So the zero of these shifts is unsure by about that much, and those from the blank were mostly more negative than the measured ones.", "threshold_shift_of_all_cells_V": {"mean": -0.437, "standard_error": 0.067, "cells": 128, "mean_from_the_stack_with_no_layer": -0.173}, "r2SCAN": {"vacuum_step_hafnia_less_silica_eV": -1.647, "slab_gap_eV": 3.314, "highest_filled_state_shares": {"Si": 0.01, "O": 0.92, "Hf": 0.02, "Zr": 0.01, "La": 0.05}, "lowest_empty_state_shares": {"Si": 0.44, "O": 0.56, "Hf": 0.0, "Zr": 0.0, "La": 0.0}, "threshold_shift_V": 0.174, "largest_force_left_eV_per_angstrom": 0.08, "dopants": {"La": {"effective_coordination_number": 5.42, "oxygen_bond_angstrom": 2.426, "share_of_its_oxygens_on_Si": 0.24, "share_of_its_oxygens_on_Hf": 0.67}, "Zr": {"effective_coordination_number": 5.26, "oxygen_bond_angstrom": 2.072, "share_of_its_oxygens_on_Si": 0.23, "share_of_its_oxygens_on_Hf": 0.64}}, "Si_O_Si_bridges": 43, "oxygens_on_one_Si": 9, "O_O_bonds": 0}, "structure_from_the_learned_potentials": {"cell_angstrom": [10.5, 10.5, 29.0], "elements": "Si Si O O O O O Si O O Si O O O Si O O O Si O O Si Si O O O O Si O O O O Si O Si O Si O Si O O O O O Si O Si Si Si O O Si Si O O O O O O Si O O O O O Si O Si Si O Si O O O O Hf O Hf Hf Hf O O O O O O Hf Hf Hf O O O Hf Hf Hf O O O O O Hf O O O O Hf Hf O O Hf O Hf O O O Hf Hf O O O Hf Hf O O Hf O Hf Hf O Hf O Hf O O O O O O O O O O O O O O O Zr O O O Zr O Zr La La La O O O Zr O O La O O", "tags": "0001110101000000110010010001101100011110110111111000000001011011000101102221221221121121121221121121222211112222121212121211112221221111111122221111111111111111111111", "positions_angstrom": [[7.484, 8.54, 5.975], [7.099, 0.85, 5.964], [1.597, 6.34, 5.633], [2.772, 10.151, 14.397], [5.012, 4.285, 11.563], [6.78, 2.396, 10.928], [4.735, 9.194, 8.642], [8.274, 8.762, 14.042], [6.748, 2.186, 5.097], [0.156, 0.596, 10.928], [2.865, 2.581, 6.1], [6.34, 3.605, 7.208], [8.898, 7.745, 6.022], [1.711, 3.65, 5.663], [1.023, 4.974, 6.274], [5.766, 0.5, 6.863], [2.774, 0.519, 19.092], [7.675, 4.676, 11.921], [5.43, 6.338, 5.739], [4.28, 2.982, 5.46], [5.528, 0.266, 11.843], [6.027, 9.98, 8.114], [9.657, 0.68, 7.794], [9.567, 3.182, 10.879], [5.428, 6.012, 7.354], [2.886, 7.628, 7.59], [1.308, 4.886, 7.876], [3.99, 5.353, 12.227], [9.873, 8.399, 10.499], [9.919, 5.189, 6.083], [6.514, 0.387, 9.324], [10.349, 4.898, 12.666], [6.574, 5.019, 7.991], [10.076, 2.051, 8.588], [5.82, 3.424, 5.667], [1.274, 6.678, 10.336], [6.699, 0.758, 10.882], [1.024, 2.557, 12.422], [2.379, 7.596, 11.084], [6.456, 7.503, 5.309], [1.592, 2.912, 9.977], [9.379, 5.799, 10.296], [7.07, 8.876, 7.523], [2.086, 8.32, 12.49], [6.489, 3.968, 10.988], [6.533, 4.72, 9.554], [9.267, 4.67, 11.461], [1.19, 4.028, 13.115], [9.481, 9.998, 10.482], [3.097, 2.569, 7.7], [2.08, 8.963, 5.504], [1.762, 10.338, 6.334], [2.645, 7.499, 5.985], [8.332, 1.097, 6.984], [2.472, 10.2, 7.778], [7.482, 9.965, 5.164], [10.321, 6.966, 8.033], [2.667, 8.796, 10.029], [4.007, 6.961, 5.296], [10.303, 7.012, 9.722], [8.404, 9.687, 15.41], [2.395, 1.121, 5.579], [9.304, 10.073, 8.874], [3.732, 6.684, 11.305], [0.201, 0.15, 6.664], [9.241, 6.435, 6.912], [7.943, 5.784, 7.603], [0.383, 2.223, 10.938], [3.154, 8.936, 8.512], [9.493, 9.168, 13.089], [1.603, 3.244, 8.423], [5.884, 4.93, 5.011], [5.573, 4.122, 21.972], [5.575, 7.622, 21.966], [8.101, 0.628, 22.167], [10.346, 7.924, 20.051], [8.098, 7.626, 22.164], [4.317, 0.622, 23.55], [0.781, 0.629, 19.701], [9.566, 4.124, 23.562], [2.847, 7.619, 22.157], [9.508, 5.354, 16.586], [2.424, 3.176, 17.426], [0.326, 0.635, 21.968], [6.117, 3.203, 17.537], [8.052, 4.112, 18.778], [4.318, 4.12, 23.555], [2.571, 3.966, 19.329], [2.608, 7.141, 18.391], [5.606, 2.374, 23.93], [6.812, 4.885, 15.53], [0.322, 4.122, 21.979], [9.567, 7.625, 23.551], [6.245, 7.662, 19.797], [9.641, 4.161, 20.016], [3.167, 2.368, 23.984], [9.435, 6.152, 20.121], [2.149, 5.908, 20.119], [0.358, 9.377, 23.913], [9.423, 9.652, 19.812], [1.735, 9.373, 22.445], [0.324, 7.621, 21.968], [2.851, 0.625, 22.159], [3.168, 9.37, 23.971], [0.296, 0.431, 17.744], [4.498, 0.809, 19.929], [0.788, 4.344, 16.633], [6.655, 5.785, 20.334], [8.417, 5.88, 23.983], [9.57, 0.626, 23.553], [5.577, 0.632, 21.97], [1.731, 2.372, 22.458], [8.414, 7.206, 14.656], [5.606, 9.373, 23.917], [5.298, 0.243, 18.206], [6.983, 5.874, 22.455], [9.412, 0.892, 16.244], [8.098, 4.125, 22.176], [0.691, 7.67, 18.304], [3.168, 5.875, 23.981], [8.036, 0.649, 19.658], [6.985, 9.377, 22.454], [4.254, 2.733, 19.859], [6.955, 7.989, 17.992], [5.157, 8.735, 17.103], [6.746, 2.145, 20.313], [4.315, 7.619, 23.545], [1.73, 5.869, 22.458], [8.419, 9.376, 23.982], [8.065, 3.849, 16.726], [0.357, 5.877, 23.929], [6.982, 2.376, 22.46], [0.416, 0.584, 15.016], [1.441, 9.266, 20.4], [9.535, 1.965, 19.93], [7.714, 2.1, 15.597], [4.472, 7.881, 19.092], [0.563, 8.206, 15.389], [6.762, 9.55, 20.376], [5.401, 10.056, 15.624], [8.419, 2.375, 23.989], [5.606, 5.874, 23.922], [0.358, 2.372, 23.932], [2.847, 4.121, 22.173], [2.314, 5.769, 17.015], [4.735, 5.832, 13.583], [0.557, 4.291, 18.732], [6.467, 6.498, 14.437], [9.894, 2.838, 16.626], [4.36, 4.96, 18.649], [2.552, 4.695, 12.523], [0.894, 9.361, 13.937], [3.162, 8.711, 17.135], [5.977, 3.984, 19.505], [9.345, 7.688, 16.755], [4.518, 9.418, 13.276], [4.303, 4.363, 16.258], [8.138, 0.036, 11.221], [5.316, 7.197, 15.833], [1.623, 2.45, 20.385], [6.06, 1.292, 16.47], [6.748, 8.489, 13.479], [7.89, 0.675, 17.734], [2.489, 0.604, 16.478], [4.399, 2.127, 15.771], [1.36, 4.013, 14.721]]}, "structure_after_r2SCAN": {"cell_angstrom": [10.5, 10.5, 29.0], "elements": "Si Si O O O O O Si O O Si O O O Si O O O Si O O Si Si O O O O Si O O O O Si O Si O Si O Si O O O O O Si O Si Si Si O O Si Si O O O O O O Si O O O O O Si O Si Si O Si O O O O Hf O Hf Hf Hf O O O O O O Hf Hf Hf O O O Hf Hf Hf O O O O O Hf O O O O Hf Hf O O Hf O Hf O O O Hf Hf O O O Hf Hf O O Hf O Hf Hf O Hf O Hf O O O O O O O O O O O O O O O Zr O O O Zr O Zr La La La O O O Zr O O La O O", "tags": "0001110101000000110010010001101100011110110111111000000001011011000101102221221221121121121221121121222211112222121212121211112221221111111122221111111111111111111111", "positions_angstrom": [[7.484, 8.54, 5.975], [7.099, 0.85, 5.964], [1.597, 6.34, 5.633], [2.975, 9.68, 14.359], [5.081, 4.143, 11.576], [6.866, 2.315, 10.949], [4.735, 9.194, 8.642], [8.462, 8.401, 13.98], [6.748, 2.186, 5.097], [0.239, 0.58, 10.881], [2.865, 2.581, 6.1], [6.34, 3.605, 7.208], [8.898, 7.745, 6.022], [1.711, 3.65, 5.663], [1.023, 4.974, 6.274], [5.766, 0.5, 6.863], [2.954, 0.005, 19.047], [7.729, 4.618, 11.946], [5.43, 6.338, 5.739], [4.28, 2.982, 5.46], [5.667, 0.113, 11.882], [6.027, 9.98, 8.114], [9.657, 0.68, 7.794], [9.626, 3.164, 10.886], [5.428, 6.012, 7.354], [2.886, 7.628, 7.59], [1.308, 4.886, 7.876], [4.089, 5.335, 12.056], [10.001, 8.389, 10.45], [9.919, 5.189, 6.083], [6.564, 0.332, 9.342], [10.454, 4.871, 12.645], [6.574, 5.019, 7.991], [10.076, 2.051, 8.588], [5.82, 3.424, 5.667], [1.293, 6.539, 10.227], [6.792, 0.672, 10.906], [1.131, 2.536, 12.381], [2.452, 7.403, 10.93], [6.456, 7.503, 5.309], [1.628, 2.91, 9.954], [9.37, 5.803, 10.33], [7.07, 8.876, 7.523], [2.26, 7.941, 12.423], [6.564, 3.883, 10.98], [6.573, 4.674, 9.557], [9.335, 4.646, 11.472], [1.311, 4.003, 13.071], [9.575, 9.974, 10.453], [3.097, 2.569, 7.7], [2.08, 8.963, 5.504], [1.762, 10.338, 6.334], [2.645, 7.499, 5.985], [8.332, 1.097, 6.984], [2.472, 10.2, 7.778], [7.482, 9.965, 5.164], [10.321, 6.966, 8.033], [2.646, 8.73, 10.013], [4.007, 6.961, 5.296], [10.324, 6.972, 9.706], [8.592, 9.284, 15.371], [2.395, 1.121, 5.579], [9.326, 10.056, 8.857], [3.797, 6.462, 10.908], [0.201, 0.15, 6.664], [9.241, 6.435, 6.912], [7.943, 5.784, 7.603], [0.447, 2.205, 10.922], [3.154, 8.936, 8.512], [9.689, 8.819, 13.048], [1.604, 3.244, 8.407], [5.884, 4.93, 5.011], [5.735, 3.605, 21.905], [5.738, 7.105, 21.899], [8.263, 0.112, 22.1], [10.471, 7.41, 20.0], [8.26, 7.11, 22.096], [4.479, 0.105, 23.483], [0.958, 0.126, 19.636], [9.728, 3.607, 23.495], [3.009, 7.102, 22.09], [9.633, 4.947, 16.534], [2.569, 2.718, 17.334], [0.488, 0.118, 21.901], [6.303, 2.76, 17.431], [8.226, 3.618, 18.684], [4.48, 3.603, 23.488], [2.734, 3.48, 19.249], [2.748, 6.722, 18.369], [5.769, 1.857, 23.862], [6.957, 4.392, 15.295], [0.484, 3.605, 21.912], [9.729, 7.108, 23.484], [6.42, 7.149, 19.732], [9.787, 3.643, 19.946], [3.329, 1.851, 23.917], [9.581, 5.634, 20.108], [2.315, 5.407, 20.081], [0.52, 8.86, 23.846], [9.591, 9.158, 19.728], [1.897, 8.856, 22.378], [0.486, 7.104, 21.901], [3.013, 0.108, 22.092], [3.33, 8.853, 23.904], [0.474, 0.016, 17.689], [4.681, 0.31, 19.866], [0.924, 3.964, 16.589], [6.813, 5.269, 20.27], [8.579, 5.363, 23.916], [9.732, 0.109, 23.486], [5.739, 0.115, 21.903], [1.893, 1.855, 22.391], [8.576, 6.822, 14.559], [5.768, 8.856, 23.85], [5.5, -0.236, 18.151], [7.145, 5.358, 22.388], [9.619, 0.493, 16.173], [8.26, 3.608, 22.108], [0.806, 7.164, 18.254], [3.33, 5.358, 23.914], [8.198, 0.143, 19.58], [7.147, 8.86, 22.387], [4.419, 2.225, 19.779], [7.149, 7.505, 17.939], [5.341, 8.211, 17.022], [6.905, 1.63, 20.242], [4.477, 7.102, 23.478], [1.892, 5.352, 22.39], [8.581, 8.859, 23.914], [8.206, 3.425, 16.589], [0.519, 5.36, 23.862], [7.145, 1.859, 22.393], [0.63, 0.161, 14.962], [1.61, 8.725, 20.321], [9.695, 1.455, 19.883], [7.89, 1.646, 15.518], [4.657, 7.377, 19.029], [0.753, 7.766, 15.352], [6.934, 9.033, 20.316], [5.619, 9.552, 15.583], [8.581, 1.858, 23.922], [5.768, 5.357, 23.855], [0.521, 1.855, 23.865], [3.009, 3.604, 22.106], [2.51, 5.305, 17.055], [4.904, 6.094, 13.229], [0.71, 3.816, 18.682], [6.673, 6.092, 14.28], [10.064, 2.446, 16.502], [4.547, 4.439, 18.599], [2.672, 4.717, 12.519], [1.092, 8.922, 13.904], [3.349, 8.229, 17.084], [6.16, 3.472, 19.428], [9.493, 7.285, 16.689], [4.725, 9.025, 13.162], [4.479, 3.884, 16.24], [8.245, -0.03, 11.233], [5.55, 6.665, 15.784], [1.793, 1.948, 20.311], [6.26, 0.798, 16.406], [6.954, 8.161, 13.396], [8.094, 0.24, 17.66], [2.688, 0.15, 16.434], [4.592, 1.636, 15.734], [1.492, 3.879, 14.665]]}, "run_times": ["melt and quench of 2 cells with the learned potential PET-MAD, 64 runs (166 atoms): 2,901 to 5,282 s each on 4 vCPUs (AMD EPYC, Intel Xeon).", "r²SCAN relaxation, 128 runs (166 atoms): 140 to 1,942 s each on 16 vCPUs (AMD EPYC, Intel Xeon).", "HSE06 single point, 4 runs (166 atoms): 425 to 568 s each on 16 vCPUs (AMD EPYC)."]}